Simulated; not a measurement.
{"title": "HCl breaking the last Ge–Ge back bond of (*Ge)GeBr₃, on Ge(111), with one H on each top Ge atom", "sort": "cleavage of the last back bond", "process": "chemical etching, by neutral molecules or atoms in a vacuum, with no ions, light or solvent", "equation": "(*Ge)GeBr₃ + HCl(g) → *GeH + GeBr₃Cl(g)", "notation": "A star marks an atom that is bound to the rest of the solid, a dot a dangling bond, and (g) one molecule or atom in the gas.", "surface": "Ge(111), with one H on each top Ge atom. In place of one H, a further Ge atom with Br, Br and Br was bound to the surface.", "molecules": ["HCl, hydrogen chloride"], "series": [{"series": "A molecule breaks one of a surface atom's bonds (the proton's relay: none; the surface: Ge(111), with one H on each top Ge atom; the site: 1; the bond: to *Ge (a back bond); the atom's end groups: Br₃; the atom's bonds to the solid: 1; the added atom: Ge)", "what_changes": "the etchant", "here": "HCl"}, {"series": "A molecule breaks one of a surface atom's bonds (the etchant: HCl; the proton's relay: none; the surface: Ge(111), with one H on each top Ge atom; the site: 1; the bond: to *Ge (a back bond); the atom's bonds to the solid: 1; the added atom: Ge)", "what_changes": "the atom's end groups", "here": "Br₃"}], "method": {"slab": "The slab was cut from the bulk crystal, with 3 bilayers and an H-capped back. The lowest bilayer and its H are held. For this record DFT relaxed all but the 27 held atoms of the slab's 75 (Ge₅₅H₁₇Br₃), in a periodic cell of 12.00 by 12.00 Å at 120° (1.25 nm²) that is 27.5 Å high. The cell's sides and the held atoms' places were set beforehand, with our DFT code, another plane-wave PAW code.", "dft": "Plane-wave PAW DFT in VASP 6.6.1, with a cutoff of 500 eV, a 2×2 mesh of k-points shifted from Γ by 0.5 and 0.5 of a step, Gaussian smearing of 0.01 eV and a dipole correction. Each gas is one molecule in a box, at the same cutoff. The PAW datasets are VASP's Br_GW, Cl_h, Ge_GW, Ge_d and H_GW, whose projectors are applied in real space on slabs. Of an element's two, the one with the d shell as valence is for its atoms in the bonds that the search named, those that leave, those bound to N, O or F before the step, and a gas's. Structures were converged on r²SCAN+rVV10's own forces, to 0.045 eV/Å unless a doubt says otherwise, by our optimiser, in which a learned potential only chooses the next point. Each energy is then a single point from a fresh start, with its total moment held at a whole number. Where a closed shell on a slab had orbitals that polarise easily, or a narrow gap, a start with opposed moments was tried too, and a triplet if that won, if the gap was narrow or, in r²SCAN+rVV10, if one atom had filled and empty levels close together. A molecule with a small gap was tried at other total moments. Other methods began from r²SCAN+rVV10's moments, and on a slab kept an open shell's total. The lowest state is given, and that search can miss a lower one. The values in HSE06-D3(BJ), rev-vdW-DF2 and RPBE are such single points on r²SCAN+rVV10's structures, and not those methods' own minima or saddles. RPBE has no dispersion term, so can put a state that dispersion binds, as it does a large adsorbed molecule, far too high. Short launches in RPBE start each run, seed its spins, and print the charges of r²SCAN+rVV10's orbitals, which they then hold still. Their energies and forces, of which VASP can warn, aren't used. HSE06's exact exchange is on VASP's coarser grid (PRECFOCK = Fast), which by an estimate puts about 1% of such cases off by 0.02 to 0.05 eV, or over 10% of a small value.", "search": "Paths were searched with the potential PET-MAD (PET-MAD-S 1.6, learned from r²SCAN without spin), with D3(BJ) added. From 1 choice of reacting atoms it relaxed 99 poses with the bonds half made, tried to climb from 5 of them to saddles, and drove the bonds from 10 other starts, and found 5 paths, repeats included. 3 of the lowest paths were then tried in DFT. The record gives one that runs downhill from the gas if there is one, and otherwise the lowest, preferring those without side reactions. Each saddle has a negative curvature in DFT, and was followed down on both sides. A lower path, or another reaction altogether, may exist. Any barrier between the gas and the path's start wasn't searched for in DFT. Beside those counts, a second search from 26 new starts, with another learned potential, offered DFT one further path. The lowest product was also sought by a second search, from new starts.", "clusters": "A value “on a cluster” is the slab's in HSE06-D3(BJ), plus the named method's less HSE06-D3(BJ)'s on H10Br3ClGe5, which is cut from each structure around the reacting atoms, with H on its 9 cut bonds. A gas is its own cluster. Those runs are PySCF's, all-electron and scalar-relativistic (X2C), with density fitting and no counterpoise correction. The functionals are in x2c-TZVPPall with added diffuse functions, and the VV10 and rVV10 terms are evaluated on densities that were converged without them. Whatever the cluster leaves out, such as most of a molecule's binding by dispersion, stays the hybrid's. As a test of the cut, the change from r²SCAN+rVV10 to HSE06-D3(BJ) in the barrier differs by 0.05 eV between cluster and slab, or 2% of that value. In six steps of deposition, ωB97M-V's values on a cluster lay a mean 0.07 eV (6%) from its values on the whole slab in our DFT code, mostly binding more, and 0.19 eV (25%) for one adsorption.", "zero_point_terms": "They are harmonic, from the vibrations of 10 atoms at and around the reacting bonds, with all the others held. DFT's are from central differences of 0.03 Å, which soften the turning of an X–H, so that a free H₂'s or HF's reads up to about 200i cm⁻¹. "}, "known_errors": ["Where 17 saddles from the same search were set against experiments, mostly for small molecules on silicon and metals, r²SCAN+rVV10's energy from the gas was off by 0.38 eV on average (70% of their mean size), and too low in 16. Against seven measured activation energies of eliminations from silanes, halodisilanes and germanes in the gas, r²SCAN+rVV10 with zero-point terms was off by 0.18 eV on average (8%), and missed our mark on the changes between like reactions (0.28 eV off, or about 100% of their mean size). On those molecules ωB97M-V (7%) and CCSD(T) (5%) met our marks. The highest step of one atom's removal didn't predict the measured activation energies of eight whole etches of Si and SiO₂, and missed our mark. Three of those, all by halogens or their atoms, had a stage for which no path to a stable product was found, and the other five were off by 0.8 eV on average (about 80%). These checks, and any counts of repeated searches, are from calculations in our DFT code, another code. The quickest 26 of 28 steps that were searched afresh in both codes had the same sort of outcome, though in one a search found only a part of the path. Their r²SCAN+rVV10 barriers and other energies differed by a mean 0.018 eV (under 2%), and by at most 0.05 eV but for two reaction energies (0.13 and 0.28 eV), whose searches probably found different products. The other 2 weren't compared.", "In a random 44 steps with a whole barrier, a harder search from another seed moved that by a mean 0.04 eV (3%), and lowered no highest saddle by over 0.05 eV, but in two it found only a barrier 0.3 or 0.5 eV (5 or 48%) higher. Of eight with a partial or stray path, it lowered one by 1.05 eV (75% of those barriers' mean). Of 11 with no barrier, it gave a saddle in one. ", "Energies are electronic ones, extrapolated to no smearing, with no zero-point, thermal or entropy terms and no spin–orbit coupling. They hold for this slab and coverage, and the slab's size wasn't varied for this case."], "doubts": ["Some of these results are doubtful; see the notes after them."], "reacting_bonds": {"mechanism_searched": "The reacting Ge atom gains Cl, and the Ge atom from which it parts gains H.", "site_and_mechanism": "directly", "bonds_to_form": ["Ge72–Cl76", "Ge46–H77"], "bonds_to_break": ["Cl76–H77", "Ge72–Ge46"]}, "outcome": "One saddle was found on the path.", "values": [{"quantity": "barrier", "definition": "The energy of the saddle less that of the path's start.", "eV": {"r²SCAN+rVV10": 2.3, "HSE06-D3(BJ)": 2.48, "rev-vdW-DF2": 2.13, "RPBE": 2.25, "ωB97M-V on a cluster": 2.67}, "agreement": "The slab's 3 methods with dispersion span 0.35 eV, or 15% of r²SCAN+rVV10's value.", "zero_point_term_to_add_eV": {"r²SCAN+rVV10": -0.08}}, {"quantity": "saddle's energy from the gas", "definition": "The energy of the saddle less that of the reactants apart. It's negative where the saddle lies below the gas's level.", "eV": {"r²SCAN+rVV10": 2.05, "HSE06-D3(BJ)": 2.2, "rev-vdW-DF2": 1.88, "RPBE": 2.31, "ωB97M-V on a cluster": 2.42}, "agreement": "The slab's 3 methods with dispersion agree on the sign, and span 0.32 eV, or 16% of r²SCAN+rVV10's value. RPBE, without dispersion, has the same sign as r²SCAN+rVV10.", "zero_point_term_to_add_eV": {"r²SCAN+rVV10": -0.05}}, {"quantity": "reverse barrier", "definition": "The energy of the saddle less that of the path's end.", "eV": {"r²SCAN+rVV10": 1.96, "HSE06-D3(BJ)": 1.96, "rev-vdW-DF2": 1.7, "RPBE": 2.29, "ωB97M-V on a cluster": 2.29}, "agreement": "The slab's 3 methods with dispersion span 0.26 eV, or 13% of r²SCAN+rVV10's value.", "zero_point_term_to_add_eV": {"r²SCAN+rVV10": -0.09}}, {"quantity": "largest rise", "definition": "Each method's own largest rise from one state to a later one, between the reactants and the products, among the states that it calculated. In r²SCAN+rVV10 it's from the path's start to the saddle.", "eV": {"r²SCAN+rVV10": 2.3, "HSE06-D3(BJ)": 2.48, "rev-vdW-DF2": 2.13, "RPBE": 2.31, "ωB97M-V on a cluster": 2.67}, "agreement": "The slab's 3 methods with dispersion span 0.35 eV, or 15% of r²SCAN+rVV10's value.", "zero_point_term_to_add_eV": {"r²SCAN+rVV10": -0.08}}, {"quantity": "adsorption energy", "definition": "The energy of the path's start less that of the reactants apart. It's negative where the gas binds, before it reacts. Only places near the reacting sites were searched.", "eV": {"r²SCAN+rVV10": -0.25, "HSE06-D3(BJ)": -0.29, "rev-vdW-DF2": -0.25, "RPBE": 0.06, "ωB97M-V on a cluster": -0.25}, "agreement": "The slab's 3 methods with dispersion agree on the sign, and span 0.04 eV, or 16% of r²SCAN+rVV10's value. RPBE, without dispersion, has the opposite sign to r²SCAN+rVV10.", "zero_point_term_to_add_eV": {"r²SCAN+rVV10": 0.03}}, {"quantity": "reaction energy", "definition": "The energy of the products apart less that of the reactants apart. It's negative where the step releases energy. The surface after was relaxed from this path's end, and may not be in its lowest form.", "eV": {"r²SCAN+rVV10": 0.42, "HSE06-D3(BJ)": 0.76, "rev-vdW-DF2": 0.54, "RPBE": -0.16, "ωB97M-V on a cluster": 0.61}, "agreement": "The slab's 3 methods with dispersion agree on the sign, and span 0.34 eV, or 81% of r²SCAN+rVV10's value. RPBE, without dispersion, has the opposite sign to r²SCAN+rVV10.", "zero_point_term_to_add_eV": {"r²SCAN+rVV10": 0.04}}, {"quantity": "reaction energy before anything leaves", "definition": "The energy of the path's end less that of the reactants apart.", "eV": {"r²SCAN+rVV10": 0.09, "HSE06-D3(BJ)": 0.24, "rev-vdW-DF2": 0.18, "RPBE": 0.03, "ωB97M-V on a cluster": 0.13}, "agreement": "The slab's 3 methods with dispersion agree on the sign, and span 0.15 eV.", "zero_point_term_to_add_eV": {"r²SCAN+rVV10": 0.04}}, {"quantity": "desorption energy of what leaves", "definition": "The energy of the products apart less that of the path's end. It includes the surface's relaxation afterwards, and no barrier to it was searched for.", "eV": {"r²SCAN+rVV10": 0.33, "HSE06-D3(BJ)": 0.52, "rev-vdW-DF2": 0.36, "RPBE": -0.19, "ωB97M-V on a cluster": 0.47}, "agreement": "The slab's 3 methods with dispersion agree on the sign, and span 0.19 eV, or 58% of r²SCAN+rVV10's value. RPBE, without dispersion, has the opposite sign to r²SCAN+rVV10.", "zero_point_term_to_add_eV": {"r²SCAN+rVV10": -0.01}}], "rate_constants": {"about": "log₁₀ of rates in s⁻¹ over one saddle at one site, by harmonic transition-state theory. Each takes its method's energies, and r²SCAN+rVV10's quantum vibrations of the atoms that the zero-point terms cover, with those under 50 cm⁻¹ raised to that. The spread is that of the methods with dispersion. It isn't the whole error, since tunnelling, other paths, anharmonic motion and the other atoms' entropy are left out. None is given where a barrier is too low for the theory, or from a molecule that the method binds by under 3kT. They haven't been checked against measurements, and aren't rates of growth or etching.", "tables": [{"of": "From the gas over the saddle. It's for a free site and an ideal gas at 1 Torr, and holds while adsorbed molecules mostly desorb again. None is given where they would mostly fill the site.", "rates": [{"celsius": 25, "log10_per_second": {"r²SCAN+rVV10": -31.0, "HSE06-D3(BJ)": -33.5, "rev-vdW-DF2": -28.2, "RPBE": -35.5, "ωB97M-V on a cluster": -37.3}, "spread_in_decades": 9.1}, {"celsius": 250, "log10_per_second": {"r²SCAN+rVV10": -16.4, "HSE06-D3(BJ)": -17.9, "rev-vdW-DF2": -14.8, "RPBE": -19.0, "ωB97M-V on a cluster": -20.0}, "spread_in_decades": 5.2}, {"celsius": 600, "log10_per_second": {"r²SCAN+rVV10": -8.5, "HSE06-D3(BJ)": -9.4, "rev-vdW-DF2": -7.6, "RPBE": -10.0, "ωB97M-V on a cluster": -10.7}, "spread_in_decades": 3.1}]}, {"of": "From the path's start over the saddle. The molecule can desorb instead, so this doesn't rank gases by how readily they react.", "rates": [{"celsius": 25, "log10_per_second": {"r²SCAN+rVV10": -25.8, "HSE06-D3(BJ)": -28.9, "rev-vdW-DF2": -22.9, "RPBE": null, "ωB97M-V on a cluster": -32.0}, "spread_in_decades": 9.1}, {"celsius": 250, "log10_per_second": {"r²SCAN+rVV10": -9.7, "HSE06-D3(BJ)": -11.5, "rev-vdW-DF2": -8.1, "RPBE": null, "ωB97M-V on a cluster": -13.3}, "spread_in_decades": 5.2}, {"celsius": 600, "log10_per_second": {"r²SCAN+rVV10": null, "HSE06-D3(BJ)": -2.2, "rev-vdW-DF2": null, "RPBE": null, "ωB97M-V on a cluster": null}}]}, {"of": "Backwards from the path's end over the saddle. The molecule can desorb instead, so this doesn't rank gases by how readily they react.", "rates": [{"celsius": 25, "log10_per_second": {"r²SCAN+rVV10": -18.5, "HSE06-D3(BJ)": -18.5, "rev-vdW-DF2": -14.1, "RPBE": null, "ωB97M-V on a cluster": -24.0}, "spread_in_decades": 9.9}, {"celsius": 250, "log10_per_second": {"r²SCAN+rVV10": -4.7, "HSE06-D3(BJ)": -4.8, "rev-vdW-DF2": -2.3, "RPBE": null, "ωB97M-V on a cluster": -7.9}, "spread_in_decades": 5.6}, {"celsius": 600, "log10_per_second": {"r²SCAN+rVV10": 2.6, "HSE06-D3(BJ)": 2.6, "rev-vdW-DF2": 4.1, "RPBE": null, "ωB97M-V on a cluster": 0.7}, "spread_in_decades": 3.4}]}]}, "notes": ["A separate search over sites and conformers found no product of this equation alone that lies more than 0.05 eV below this path's."], "states": {"about": "All of these are r²SCAN+rVV10's, unless a key names another method. An atom's number is its place in the cell, and a bonded neighbour is any atom within about 1.3 times the sum of the covalent radii, which at a saddle can be a mere contact. Energies count from the surface before the step, with any arriving gas far away. An imaginary wavenumber is from DFT's curvature along a direction that the optimiser's model gave, so its size is roughly a lower limit. Stiff vibrations are the harmonic ones above 1300 cm⁻¹, of the atoms around the reacting bonds alone. A slab's gap and edges are those of the whole thin slab at its k-points, surface states and underside included, so they aren't the material's own. Those points omit Γ, so they can overstate even the slab's gap, and serve only to compare states. Where a molecule has no bound empty level, its LUMO is a state of its box. The dipole is the whole cell's, and is positive where its positive end is on top. Bader's charges are left out where their basins were doubtful, and on a slab with covalent bonds between like atoms, where their signs can mislead. Hirshfeld's are on another scale, and are usually several times smaller. ", "in_order": [{"state": "the surface before the step", "is": "a minimum", "lengths_Å": {"Ge72–Ge46": 2.46}, "bonded_neighbours_Å": {"Ge46": "Ge40 2.45, Ge39 2.45, Ge37 2.45, Ge72 2.46", "Ge72": "Br75 2.32, Br73 2.32, Br74 2.32, Ge46 2.46"}, "hirshfeld_charges_e": {"Ge46": 0.01, "Ge72": 0.24}, "gap_eV": {"r²SCAN+rVV10": 1.49, "HSE06-D3(BJ)": 1.82}, "band_edges_from_the_vacuum_eV": {"r²SCAN+rVV10": {"highest_filled": -5.28, "lowest_empty": -3.79}, "HSE06-D3(BJ)": {"highest_filled": -5.46, "lowest_empty": -3.64}}, "dipole_e_Å": -0.41}, {"state": "the arriving gas", "is": "a molecule of HCl", "lengths_Å": {"Cl76–H77": 1.28}, "stiff_vibrations_per_cm": [2979], "bonded_neighbours_Å": {"Cl76": "H77 1.28", "H77": "Cl76 1.28"}, "hirshfeld_charges_e": {"Cl76": -0.11, "H77": 0.11}, "homo_lumo_gap_eV": {"r²SCAN+rVV10": 7.79, "HSE06-D3(BJ)": 8.3}}, {"state": "the path's start", "is": "a minimum", "energy_eV": -0.25, "lengths_Å": {"Ge72–Cl76": 4.73, "Ge46–H77": 4.96, "Cl76–H77": 1.29, "Ge72–Ge46": 2.46}, "stiff_vibrations_per_cm": [2786], "bonded_neighbours_Å": {"Ge46": "Ge40 2.45, Ge39 2.45, Ge37 2.45, Ge72 2.46", "Ge72": "Br75 2.32, Br74 2.32, Br73 2.35, Ge46 2.46", "Cl76": "H77 1.29", "H77": "Cl76 1.29"}, "hirshfeld_charges_e": {"Ge46": 0.01, "Ge72": 0.24, "Cl76": -0.09, "H77": 0.07}, "gap_eV": {"r²SCAN+rVV10": 1.48, "HSE06-D3(BJ)": 1.82}, "dipole_e_Å": -0.45}, {"state": "the saddle", "is": "a saddle", "energy_eV": 2.05, "lengths_Å": {"Ge72–Cl76": 2.69, "Ge46–H77": 1.92, "Cl76–H77": 1.84, "Ge72–Ge46": 3.04}, "angles_deg": {"H77–Cl76–Ge72": 39, "Ge46–Ge72–Cl76": 78, "Cl76–H77–Ge46": 149, "Ge72–Ge46–H77": 32}, "imaginary_wavenumber_per_cm": 905, "bonded_neighbours_Å": {"Ge46": "H77 1.92, Ge39 2.46, Ge37 2.46, Ge40 2.47, Ge72 3.04", "Ge72": "H77 1.73, Br73 2.29, Br74 2.30, Br75 2.35, Cl76 2.69, Ge46 3.04", "Cl76": "Ge72 2.69", "H77": "Ge72 1.73, Ge46 1.92"}, "hirshfeld_charges_e": {"Ge46": 0.07, "Ge72": 0.29, "Cl76": -0.2, "H77": -0.03}, "gap_eV": {"r²SCAN+rVV10": 0.59, "HSE06-D3(BJ)": 0.97}, "dipole_e_Å": -0.57}, {"state": "the path's end", "is": "a minimum", "energy_eV": 0.09, "lengths_Å": {"Ge72–Cl76": 2.13, "Ge46–H77": 1.54, "Cl76–H77": 3.04, "Ge72–Ge46": 4.59}, "stiff_vibrations_per_cm": [2094], "bonded_neighbours_Å": {"Ge46": "H77 1.54, Ge39 2.43, Ge40 2.43, Ge37 2.44", "Ge72": "Cl76 2.13, Br74 2.27, Br73 2.28, Br75 2.28", "Cl76": "Ge72 2.13", "H77": "Ge46 1.54"}, "hirshfeld_charges_e": {"Ge46": 0.04, "Ge72": 0.34, "Cl76": -0.08, "H77": -0.09}, "gap_eV": {"r²SCAN+rVV10": 0.9, "HSE06-D3(BJ)": 1.42}, "dipole_e_Å": 0.03}, {"state": "the surface after the step", "is": "a minimum", "lengths_Å": {"Ge46–H77": 1.54}, "stiff_vibrations_per_cm": [2037], "bonded_neighbours_Å": {"Ge46": "H77 1.54, Ge39 2.44, Ge40 2.44, Ge37 2.44", "H77": "Ge46 1.54"}, "hirshfeld_charges_e": {"Ge46": 0.05, "H77": -0.06}, "gap_eV": {"r²SCAN+rVV10": 1.49, "HSE06-D3(BJ)": 1.82}, "band_edges_from_the_vacuum_eV": {"r²SCAN+rVV10": {"highest_filled": -4.69, "lowest_empty": -3.2}, "HSE06-D3(BJ)": {"highest_filled": -4.88, "lowest_empty": -3.06}}, "dipole_e_Å": 0.0}, {"state": "the leaving gas", "is": "a molecule of GeBr₃Cl", "lengths_Å": {"Ge72–Cl76": 2.13}, "bonded_neighbours_Å": {"Ge72": "Cl76 2.13, Br73 2.27, Br75 2.27, Br74 2.27", "Cl76": "Ge72 2.13"}, "hirshfeld_charges_e": {"Ge72": 0.34, "Cl76": -0.11}, "homo_lumo_gap_eV": {"r²SCAN+rVV10": 4.14, "HSE06-D3(BJ)": 5.04}}]}, "structures": {"about": "Positions in Å of the reacting groups and the atoms that hold them, with the vacuum along +z. The minima and saddles are r²SCAN+rVV10's. The slab is periodic in its plane, so two bonded atoms may be printed a cell apart.", "the path's start": "Ge37 1.97 8.10 14.08; Ge39 4.00 4.58 14.08; Ge40 6.04 8.10 14.09; Ge46 4.01 6.92 14.77; Ge72 3.98 6.93 17.23; Br73 5.87 5.92 18.18; Br74 3.94 9.06 18.16; Br75 2.18 5.80 18.17; Cl76 8.02 9.10 18.39; H77 7.18 8.12 18.40", "the saddle": "Ge37 1.98 8.10 14.15; Ge39 4.02 4.58 14.15; Ge40 6.07 8.11 14.15; Ge46 4.02 6.93 14.85; Ge72 3.80 6.79 17.88; Br73 5.03 5.22 19.01; Br74 3.06 8.62 19.04; Br75 1.78 5.63 17.63; Cl76 6.12 8.14 17.57; H77 4.77 7.36 16.57", "the path's end": "Ge37 2.00 8.08 14.06; Ge39 4.00 4.61 14.06; Ge40 6.00 8.08 14.06; Ge46 4.00 6.93 14.82; Ge72 4.07 6.92 19.41; Br73 4.35 4.78 18.70; Br74 4.16 7.01 21.68; Br75 2.06 7.72 18.68; Cl76 5.63 8.13 18.61; H77 4.00 6.92 16.35"}, "notes_on_the_results": {"doubts": ["One of the potential's lowest adsorbed complexes reacted as DFT relaxed it, by this step or another, so there may be a way with no barrier."]}, "run_times": ["relaxations with the learned potential PET-MAD and D3(BJ) (75 atoms): 41 s on 8 vCPUs (Intel Xeon).", "search for the step's paths with the learned potential PET-MAD and D3(BJ) (77 atoms): 1,447 s on 16 vCPUs (Intel Xeon).", "starts for a second search with the learned potential PET-MAD and D3(BJ) (77 atoms): 187 s on 8 vCPUs (Intel Xeon).", "searches for saddles and their ends with a learned potential, and not DFT (77 atoms): 95 s on one shared H100.", "single points on a second search's paths with the learned potential PET-MAD and D3(BJ) (77 atoms): 33 s on 4 vCPUs (AMD EPYC).", "search for the lowest product with the learned potential PET-MAD and D3(BJ) (77 atoms): 102 s on 16 vCPUs (AMD EPYC).", "first guesses at the step's saddles with the learned potential PET-MAD and D3(BJ) (77 atoms): 121 s on 16 vCPUs (Intel Xeon).", "relaxations with a learned potential, and not DFT (72 atoms): 13 s on one shared H100.", "checks of the proposed structures with the learned potential PET-MAD and D3(BJ) (77 atoms): 42 s on 8 vCPUs (AMD EPYC).", "single points of a molecule or a capped cluster in HSE06-D3(BJ), ωB97M-V, r²SCAN+rVV10, in a triple-zeta basis, in PySCF, 4 runs (17 to 19 atoms): 187 to 273 s each on 16 vCPUs (AMD EPYC, Intel Xeon).", "single points of a molecule or a capped cluster in HSE06-D3(BJ), ωB97M-V, r²SCAN+rVV10, in a triple-zeta basis, in PySCF, 3 runs (2 to 14 atoms): 6 to 77 s each on 8 vCPUs (AMD EPYC)."]}